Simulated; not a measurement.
{"formula": "LaGaSe2", "space_group": "P2_1/m", "property": "spin–orbit splittings at the band edges", "method": {"name": "r²SCAN with spin–orbit coupling", "program": "dft", "known_error": "In our tests on 11 semiconductors with no atom heavier than tellurium, r²SCAN's split-off energies were typically 5% under the measured ones (in Carrier and Wei, arXiv:cond-mat/0403409), while its gaps are usually too narrow, and its spin splittings have had only one test against measurement (Sakano et al., arXiv:1205.3005)."}, "notes": ["The bands, and so the gap, were made self-consistent with spin–orbit coupling, with no atom moved.", "The crystal has an inversion, which with time reversal keeps every level twofold, so no band's spins are split.", "Coordinates of k are in the reciprocal axes of the conventional cell."], "caution": "The crystal's structure or ground state is in some doubt; see the notes after the results.", "values": {"r²SCAN_gap_without_the_coupling_eV": 0.32, "r²SCAN_gap_with_the_coupling_eV": 0.31, "valence_top_at": "near k = (0, 0.4, 0.5)", "conduction_bottom_at": "zone-boundary point k = (0, 0, 0.5)", "valence_spin_splitting_meV": 0, "valence_spin_splitting_coefficient_α_eV_Å": 0, "conduction_spin_splitting_meV": 0, "conduction_spin_splitting_coefficient_α_eV_Å": 0}, "structure": {"cell": {"a": 4.208, "b": 4.232, "c": 11.067, "beta": 91.22}, "sites": [["La", "2e", 0.2394, 0.25, 0.3275], ["Ga", "2e", 0.6615, 0.25, 0.8846], ["Se", "2e", 0.2542, 0.25, 0.6067], ["Se", "2e", 0.7407, 0.25, 0.1114]], "relaxed_in": "r²SCAN+rVV10", "starting_structure": "a calculated one from the Alexandria database"}, "ground_state": {"method": "r²SCAN+rVV10", "program": "dft", "energy_above_hull_meV_per_atom": 56, "magnetic_order": "none"}, "notes_on_the_results": {"notes": ["Without the coupling, neither edge is a threefold level that lies clear of the other bands, so no split-off energy is given.", "The remaining notes are on the crystal's structure and ground state.", "Another structure of this formula, one from Alexandria in space group Pm, lies 28 meV per atom below the crystal.", "In r²SCAN+rVV10, a gap as narrow as this crystal's is often half the real one, or less."]}, "run_times": {"this_property": ["r²SCAN single point, 2 runs (8 atoms): 6 s (50 k-points) and 16 s (196 k-points) on 4 vCPUs (Intel Xeon).", "r²SCAN single point with band energies (8 atoms, 120 k-points, bands at 196 k-points): 6 s on 16 vCPUs (AMD EPYC).", "r²SCAN single point with band energies, 2 runs (8 atoms, 120 k-points): 21 s (bands at 9 k-points) and 37 s (bands at 69 k-points) on 4 vCPUs (Intel Xeon).", "r²SCAN+SOC single point with band energies (8 atoms, 80 k-points, with a search for the band edges over many further k-points): 7 s on 16 vCPUs (AMD EPYC).", "Together these used 8.8 vCPU-minutes."]}}